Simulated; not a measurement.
{"formula": "CsCuPaSe3", "space_group": "Cmcm", "property": "band gap", "method": {"name": "HSE06, without phonons or spin–orbit coupling", "program": "dft", "known_error": "We have no test on such magnets, and in our tests on four magnetic dioxides of actinides HSE06 missed the measured gap by 0.3 eV on average."}, "notes": ["Whether the gap is direct is judged in the zone of the magnetic cell, which is twice as large as the crystal's primitive cell and folds its bands.", "HSE06 with spin–orbit coupling isn't set up here for magnets.", "Spin–orbit coupling, which is left out, splits a partly filled f shell, and may change this gap markedly.", "The remaining notes are on the crystal's structure and ground state.", "Few compounds of Pa have been made, so a missing competing phase is likelier than usual.", "A partly filled 5f shell has several states in r²SCAN, and a calculation can end in one that is up to 0.1 eV per atom above the lowest, with another gap and another ranking of the magnetic orders.", "r²SCAN puts the filled 5f levels of protactinium too high and the empty ones too low, so the real gap may be much wider than r²SCAN's.", "r²SCAN+rVV10 can choose the wrong magnetic order, or give one to a crystal that really has none."], "caution": "The crystal's structure or ground state is in some doubt; see the notes after the results.", "structure": {"cell": {"a": 4.165, "b": 15.676, "c": 10.797}, "sites": [["Cs", "4c", 0, 0.2584, 0.25], ["Cu", "4c", 0, 0.534, 0.25], ["Pa", "4a", 0, 0, 0], ["Se", "4c", 0, 0.9439, 0.25], ["Se", "8f", 0, 0.3808, 0.5608]], "relaxed_in": "r²SCAN+rVV10", "starting_structure": "a calculated one from the Open Quantum Materials Database"}, "values": {"band_gap_eV": 2.12, "gap_type": "indirect, but nearly direct", "least_direct_gap_eV": 2.15, "band_gap_with_spin_orbit_eV": null}, "ground_state": {"method": "r²SCAN+rVV10", "program": "dft", "energy_above_hull_meV_per_atom": 0, "band_gap_eV": 0.77, "band_gap_with_spin_orbit_eV": 0.62, "magnetic_order": "antiferromagnetic"}, "notes_on_the_results": {"notes": ["The remaining notes are on the crystal's structure and ground state.", "The ground state's moments on protactinium are the spins alone, without the orbital moments that spin–orbit coupling brings. The real moments on protactinium, and their order, may be quite different, or they may vanish.", "The ground state's band edges weren't searched for again with spin–orbit coupling, so its gap with that may be too wide."]}, "run_times": {"this_property": ["HSE06 single point with band energies, 2 runs (24 atoms, 12 k-points, bands at 8 k-points, spin-polarised): 12 to 18 min each on 32 vCPUs.", "PBEsol+U single point, 2 runs (24 atoms, 4 k-points, spin-polarised): 27 s to 9.2 min each on 4 vCPUs (Intel Xeon).", "PBEsol+U search for the lowest filling of the orbitals (24 atoms, 4 k-points, spin-polarised, light settings): 4.2 min on 4 vCPUs (Intel Xeon).", "Together these used 17 vCPU-hours."]}}